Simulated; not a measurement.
{"formula": "Ba2GeS4", "space_group": "Pnma", "property": "point defect", "of": {"defect": "Sb on Ge's site"}, "method": {"name": "HSE06 supercell at one k-point, with the atoms held where r²SCAN+rVV10 left them after a search in PBEsol, and corrected for its size", "program": "VASP 6.6.1, with our DFT code for the band gap and the permittivities, and pydefect 0.10.1 for the correction"}, "notes": ["Charges from +1 to −1 were calculated, in a supercell of 56 atoms whose images lie 11.3 Å apart. There, at one mean-value k-point, away from Γ, VASP relaxed twelve defect structures with PBEsol, and then, with r²SCAN+rVV10, the best at each charge that the defect held. A relaxation stops, often at its first step in the second functional, once it is predicted to gain under 4 meV more in the first or 8 meV in the second, and that gain is counted. One that runs out of steps may have up to 50 meV left. The size correction (after Kumagai and Oba) uses a static permittivity of 13 to 21 by axis.", "Only the nearest neighbours are listed, so longer bonds may be left out.", "The remaining notes are on the crystal's structure and ground state.", "A real form can lie above another if it is made at high pressure or temperature. DFT can also misrank two forms, as r²SCAN puts rutile above anatase, and hcp Co above bcc.", "The gap in r²SCAN+rVV10 is typically 20 to 30% too narrow, by our tests."], "caution": "Some of these results are doubtful; see the notes after them.", "values": {"host_band_gap_eV": 3.37, "stable_charges": [1, -1], "transition_levels": [{"charges": "+1/-1", "above_valence_band_eV": 1.67, "below_conduction_band_eV": 1.7}]}, "structure": {"cell": {"a": 8.963, "b": 6.831, "c": 12.279}, "sites": [["Ba", "4c", 0.0186, 0.25, 0.1704], ["Ba", "4c", 0.3738, 0.25, 0.9179], ["Ge", "4c", 0.2725, 0.25, 0.5754], ["S", "4c", 0.0161, 0.25, 0.9048], ["S", "4c", 0.1877, 0.25, 0.4062], ["S", "8d", 0.1743, 0.5131, 0.6471]], "relaxed_in": "r²SCAN+rVV10", "starting_structure": "a measured one from the Crystallography Open Database"}, "ground_state": {"method": "r²SCAN+rVV10", "program": "our DFT code", "energy_above_hull_meV_per_atom": 15, "magnetic_order": "none"}, "notes_on_the_results": {"notes": ["The perfect crystal gains by a distortion that a defect or a carrier set off in another calculation, so it is probably unstable at 0 K, and these numbers are for the undistorted form.", "VASP then ran HSE06 on three of the defect's structures and on the perfect cell, with the atoms held. Those are the states that were stable in r²SCAN or might become so, and the hybrid hasn't tested any other charge. The valence-band top is the perfect cell's highest level, moved by r²SCAN's step from its k-point to the true top, and the gap of 3.4 eV is HSE06's by our DFT code.", "As the Fermi level rises through the gap, the defect's charge goes from +1 to −1. (+1/−1) lies 1.67 eV above the valence-band top and 1.70 eV below the conduction-band bottom. It takes more than one electron at once (negative U), and there the charge 0 lies 0.52 eV higher.", "Counting from the valence-band top, the study from r²SCAN+rVV10's energies, in the same gap, has (+1/−1) at 1.59 eV.", "At a charge of +1, it has 3 S at 2.36 to 2.50 Å, where Ge had 4 S at 2.19 to 2.21 Å (of which 1 S is now 3.54 Å away), and lies 1.3 Å off the site, and one S atom has moved 1.5 Å off its site, and two S have formed a bond of 2.06 Å. At a charge of −1, it has 3 S at 2.38 to 2.43 Å, where Ge had 4 S at 2.19 to 2.21 Å (of which 1 S is now 3.97 Å away), and lies 1.6 Å off the site.", "HSE06 often makes so wide a gap too narrow, by a few tenths of an eV or, in the widest, by over 2 eV, so levels may lie further from one edge or both than is given, and one just inside the true gap may be missed.", "The remaining notes are on the crystal's structure and ground state.", "The crystal lies 15 meV per atom above another structure of this formula, one built by analogy with a form of Sr₂GeS₄, in space group P2_1/m."], "on_the_method": {"known_error": "Twenty donors' levels were 0.13 eV from measured ones on average, but the eight deeper than 0.1 eV were 0.3 off and the worst 1.2."}}, "run_times": {"this_property": ["Our DFT code, r²SCAN single point (28 atoms, 18 k-points): 24 s on 4 vCPUs (AMD EPYC).", "Our DFT code, r²SCAN single point (28 atoms, 48 k-points): 8 s on 16 vCPUs (AMD EPYC).", "Our DFT code, r²SCAN single point with band energies, 2 runs (28 atoms, 18 k-points): 13 s (bands at 19 k-points) and 22 s (bands at 44 k-points) on 16 vCPUs (AMD EPYC).", "Our DFT code, HSE06 single point with band energies (28 atoms, 18 k-points, bands at 1 k-point): 3.6 min on 32 vCPUs (AMD EPYC).", "Our DFT code, r²SCAN single point with band energies (28 atoms, 32 k-points, bands at 4 k-points): 14 s on 16 vCPUs (AMD EPYC).", "Our DFT code, r²SCAN DFPT Γ-point phonons, permittivity and Born charges with their ground state (28 atoms, 24 k-points, further k-points of its own for the field's response): 3.8 min on 16 vCPUs (AMD EPYC).", "pydefect, finite-size charge corrections, 13 runs: 2 to 3 s each on 4 vCPUs (AMD EPYC), summing to 33 s.", "Its runs, timed or not, include those on the perfect crystal, and the semilocal search for the defect's structures."]}}